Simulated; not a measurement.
{"material": "ZrO2 with Si on 3.12% of the cation sites and uncompensated vacancies on 3.12% of the O sites, stress-free", "series": ["ZrO2 with 1 Si on cation sites and n uncompensated anion vacancies, in a cell of 32 formula units, stress-free: the number n changes", "Fluorite oxides with 1 Si on cation sites and 2 uncompensated anion vacancies, in a cell of 32 formula units, stress-free: the host changes", "ZrO2 with 1 X on cation sites and 2 uncompensated anion vacancies, in a cell of 32 formula units, stress-free: the element X changes", "ZrO2 with n Si on cation sites and 2 uncompensated anion vacancies, in a cell of 32 formula units, stress-free: the number n changes"], "method": "Plane-wave PAW DFT in our DFT code, with static nuclei, in a neutral periodic cell of 32 formula units, Zr31SiO62. Structures were searched with the learned potential PET-MAD, which also proposed the steps, and relaxed on r²SCAN+rVV10's forces at the k-point (¼, ¼, ¼). Values in r²SCAN, PBEsol and LDA are each relaxed again in that functional, on its own lattice, and HSE06's are single points on the r²SCAN+rVV10 structures. Energies, gaps and charges are taken on four k-points that include Γ, after a search for lower electronic states, which also tries spin in the main method, and in the others if the gap is narrow. A gap is between the last filled and the first empty level there, a defect's included. The smooth cutoff is centred at 570 eV, or 510 eV in HSE06. The cell's edges are free and its angles held, but for the monoclinic phase's own. The polar phase's long axis is a, its polar and spacer layers alternate along b, and its polar axis is c. Space groups are those of the pure oxides. Each phase was tested for a plateau by relaxing its atoms further, towards 0.001 eV/Å, and then its cell if they moved, and any fall of over 0.5 meV per formula unit was kept. The cations are in one fixed quasi-random arrangement. Coordinations are Hoppe's effective ones, with their weighted bond lengths. Uncompensated vacancies were put in one at a time, and r²SCAN+rVV10 tried each on every distinct site of each stress-free phase. The search for the tetragonal phase leans against forms in which Hf and Zr lose their eighth bond, and of two searches for a sevenfold phase, one that keeps it whole is preferred to one that half collapses. Two cells' levels are lined up by the mean electrostatic potential at their O atoms. There is no vibrational, surface or interface energy.", "known_errors": ["The checks against measurements give mean differences, for r²SCAN+rVV10 unless another method is named. Our marks were set beforehand. A value's is in brackets, and changes between compositions or stresses have to be within 50% of their size, with 80% going the right way.", "The polar phase's lattice constants, against measured ones of HfO2 with Ce, Y or Zr and of ZrO2: 0.6% off on 16 values (mark 1%). This met our marks.", "The HSE06 gap, against a film of Hf0.5Zr0.5O2: 6% too high on 1 value (mark 10%). This met our marks.", "The tetragonal phase's energy over the monoclinic's at 0 K, against the heats of that change in hot HfO2 and ZrO2: 28% too high on 2 values (mark 30%); the change is 98% off. This missed our marks.", "Whether the dopants with which one lab found a high remanent polarisation (Y, La, Sr, Ba, Nd, Sm and Er) favour polar over monoclinic HfO2, at 6.25%, more than those with a low one (Al, Ga, In, Mg, Co and Ni): 42 of 42 pairs go the right way. This met our marks. The order within either group wasn't tested.", "Which way HfO2's phases move with more Y, Sr, Ba, Mg or Ce, against experiment: 5 of 6 go the right way. This met our marks. The wrong one is Mg's.", "Other dopants weren't checked, nor the effects of vacancies or strain.", "VASP's r²SCAN+rVV10 differs by 6% on 23 energies (of 36 meV per formula unit on average).", "In undoped crystals, on 33 energies (of 47 meV per formula unit on average), the differences from the RPA are 6% for r²SCAN+rVV10, 33% for r²SCAN, 13% for PBEsol, 35% for LDA and 50% for HSE06.", "A doped cell's stress-free phases are searched twice, the second time harder. So a lower form may remain.", "Another quasi-random arrangement of the dopants changed 84 energies between phases by 24% on average, and 28 meV per formula unit at most."], "energy_over_the_polar_phase_meV_per_formula_unit": {"monoclinic (P2₁/c)": {"r²SCAN+rVV10": -29.6, "r²SCAN": -47.6, "PBEsol": -46.3, "LDA": -31.5, "HSE06": -59.6, "methods_agree_on_the_sign": "yes"}, "antipolar orthorhombic (Pbca)": {"r²SCAN+rVV10": -15.1, "r²SCAN": -14.4, "PBEsol": -13.9, "LDA": -12.4, "HSE06": -11.9, "methods_agree_on_the_sign": "yes"}, "tetragonal (P4₂/nmc)": {"r²SCAN+rVV10": -12.0, "r²SCAN": -8.3, "PBEsol": -5.9, "LDA": -22.2, "HSE06": -7.6, "methods_agree_on_the_sign": "yes"}}, "lowest_of_these": {"r²SCAN+rVV10": "monoclinic", "r²SCAN": "monoclinic", "PBEsol": "monoclinic", "LDA": "monoclinic", "HSE06": "monoclinic"}, "changes": {"from": "ZrO2 with Si on 3.12% of the cation sites, stress-free", "the monoclinic (P2₁/c) phase's energy over the polar phase's, in meV per formula unit": {"r²SCAN+rVV10": 1.8, "r²SCAN": 0.1, "PBEsol": 3.5, "LDA": 5.7, "HSE06": 2.2, "methods_agree_on_the_sign": "too close to tell"}, "the antipolar orthorhombic (Pbca) phase's energy over the polar phase's, in meV per formula unit": {"r²SCAN+rVV10": -14.4, "r²SCAN": -19.4, "PBEsol": -15.9, "LDA": -11.2, "HSE06": -20.8, "methods_agree_on_the_sign": "yes"}, "the tetragonal (P4₂/nmc) phase's energy over the polar phase's, in meV per formula unit": {"r²SCAN+rVV10": 7.8, "r²SCAN": 6.4, "PBEsol": 7.7, "LDA": 9.7, "HSE06": 4.5, "methods_agree_on_the_sign": "yes"}, "the polar phase's gap, in eV": {"r²SCAN+rVV10": -3.14, "r²SCAN": -3.15, "PBEsol": -2.91, "LDA": -2.97, "HSE06": -3.66, "methods_agree_on_the_sign": "yes"}, "the polar phase's last filled and first empty levels, in eV": {"HSE06": [3.55, -0.11]}}, "phases": {"polar orthorhombic (Pca2₁)": {"search": "The last vacancy had 63 distinct sites, and r²SCAN+rVV10 refined 6.", "r²SCAN+rVV10": {"a_b_c_A": [5.268, 5.045, 5.044], "volume_per_cation_site_A3": 33.51, "by_element": {"Si": {"coordination": 5.5, "bond_A": 1.811, "bader_charge_e": 3.3}, "Zr": {"coordination": 6.4, "bond_A": 2.141, "bader_charge_e": 2.61}, "O": {"coordination": 3.3, "bond_A": 2.118, "bader_charge_e": -1.36}}, "mean_anion_shifts_from_fluorite_A": {"tetragonal_along_a": 0.381, "polar_along_c": 0.28, "antipolar_along_c": 0.289}, "rms_shift_from_the_pure_phase_A": 0.13}, "r²SCAN": {"a_b_c_A": [5.284, 5.055, 5.058]}, "PBEsol": {"a_b_c_A": [5.252, 5.035, 5.031]}, "LDA": {"a_b_c_A": [5.208, 5.001, 4.991]}, "gap_eV": {"r²SCAN+rVV10": 1.25, "r²SCAN": 1.26, "PBEsol": 0.92, "LDA": 0.87, "HSE06": 1.86}, "lowest_sites_found": [{"what": "anion vacancy", "bonded_sites": ["Zr", "Zr", "Zr", "Zr"], "nearest_dopant_A": 5.4, "nearest_vacancy_A": 6.0}, {"what": "anion vacancy", "bonded_sites": ["Si", "Zr", "Zr", "Zr"], "nearest_dopant_A": 2.2, "nearest_vacancy_A": 6.0}]}, "monoclinic (P2₁/c)": {"search": "The last vacancy had 63 distinct sites, and r²SCAN+rVV10 refined 6.", "r²SCAN+rVV10": {"a_b_c_A": [5.297, 5.132, 5.209], "angles_deg": [90.0, 90.0, 99.2], "volume_per_cation_site_A3": 34.95, "by_element": {"Si": {"coordination": 3.0, "bond_A": 1.722, "bader_charge_e": 1.9}, "Zr": {"coordination": 6.5, "bond_A": 2.137, "bader_charge_e": 2.64}, "O": {"coordination": 3.3, "bond_A": 2.122, "bader_charge_e": -1.35}}}, "r²SCAN": {"a_b_c_A": [5.338, 5.16, 5.2], "angles_deg": [90.0, 90.0, 99.5]}, "PBEsol": {"a_b_c_A": [5.294, 5.127, 5.192], "angles_deg": [90.0, 90.0, 99.5]}, "LDA": {"a_b_c_A": [5.235, 5.081, 5.166], "angles_deg": [90.0, 90.0, 99.4]}, "gap_eV": {"r²SCAN+rVV10": 1.03, "r²SCAN": 1.06, "PBEsol": 0.79, "LDA": 0.75, "HSE06": 1.49}, "last_filled_and_first_empty_levels'_shifts_from_the_polar_phase_eV": {"HSE06": [-0.01, -0.39]}, "lowest_sites_found": [{"what": "anion vacancy", "bonded_sites": ["Si", "Zr", "Zr", "Zr"], "nearest_dopant_A": 2.2, "nearest_vacancy_A": 2.6}, {"what": "anion vacancy", "bonded_sites": ["Si", "Zr", "Zr", "Zr"], "nearest_dopant_A": 2.2, "nearest_vacancy_A": 2.6}]}, "antipolar orthorhombic (Pbca)": {"search": "The last vacancy had 63 distinct sites, and r²SCAN+rVV10 refined 6.", "r²SCAN+rVV10": {"a_b_c_A": [5.263, 5.017, 5.091], "volume_per_cation_site_A3": 33.61, "by_element": {"Si": {"coordination": 2.0, "bond_A": 1.756, "bader_charge_e": 0.92}, "Zr": {"coordination": 6.7, "bond_A": 2.146, "bader_charge_e": 2.67}, "O": {"coordination": 3.3, "bond_A": 2.133, "bader_charge_e": -1.35}}}, "r²SCAN": {"a_b_c_A": [5.274, 5.031, 5.106]}, "PBEsol": {"a_b_c_A": [5.248, 5.007, 5.079]}, "LDA": {"a_b_c_A": [5.209, 4.971, 5.038]}, "gap_eV": {"r²SCAN+rVV10": 1.4, "r²SCAN": 1.36, "PBEsol": 1.12, "LDA": 1.1, "HSE06": 1.94}, "last_filled_and_first_empty_levels'_shifts_from_the_polar_phase_eV": {"HSE06": [-0.28, -0.2]}, "lowest_sites_found": [{"what": "anion vacancy", "bonded_sites": ["Si", "Zr", "Zr"], "nearest_dopant_A": 2.2, "nearest_vacancy_A": 3.0}, {"what": "anion vacancy", "bonded_sites": ["Si", "Zr", "Zr"], "nearest_dopant_A": 2.0, "nearest_vacancy_A": 3.0}]}, "tetragonal (P4₂/nmc)": {"search": "The last vacancy had 63 distinct sites, and r²SCAN+rVV10 refined 6.", "r²SCAN+rVV10": {"a_b_c_A": [5.168, 5.071, 5.072], "volume_per_cation_site_A3": 33.23, "by_element": {"Si": {"coordination": 4.0, "bond_A": 1.673, "bader_charge_e": 3.3}, "Zr": {"coordination": 6.5, "bond_A": 2.153, "bader_charge_e": 2.62}, "O": {"coordination": 3.2, "bond_A": 2.12, "bader_charge_e": -1.36}}, "rms_shift_from_the_pure_phase_A": 0.16, "share_of_Hf_and_Zr_with_eight_bonds_of_those_that_vacancies_allow": 0.99}, "r²SCAN": {"a_b_c_A": [5.194, 5.08, 5.082]}, "PBEsol": {"a_b_c_A": [5.142, 5.059, 5.06]}, "LDA": {"a_b_c_A": [5.066, 5.027, 5.028]}, "gap_eV": {"r²SCAN+rVV10": 1.44, "r²SCAN": 1.44, "PBEsol": 1.13, "LDA": 1.07, "HSE06": 2.09}, "last_filled_and_first_empty_levels'_shifts_from_the_polar_phase_eV": {"HSE06": [-0.25, -0.03]}, "lowest_sites_found": [{"what": "anion vacancy", "bonded_sites": ["Zr", "Zr", "Zr", "Zr"], "nearest_dopant_A": 4.1, "nearest_vacancy_A": 6.0}, {"what": "anion vacancy", "bonded_sites": ["Zr", "Zr", "Zr", "Zr"], "nearest_dopant_A": 4.1, "nearest_vacancy_A": 6.0}]}, "non-polar orthorhombic (Pbcn)": {"not_found": "The Pbcn phase wasn't found with fewer vacancies, so there was no cell to put these in."}}, "r²SCAN+rVV10_structure_of_the_polar_phase": {"cell_A": [[10.536, 0.0, 0.0], [0.0, 10.09, 0.0], [0.0, 0.0, 10.088]], "fractional_positions": {"Si": "0.0298 0.9916 0.0128", "Zr": "0.0173 0.0111 0.4944; 0.9853 0.2327 0.2321; 0.9764 0.2397 0.7551; 0.0162 0.5077 0.9965; 0.0117 0.5013 0.5049; 0.9857 0.7412 0.2520; 0.9819 0.7512 0.7557; 0.2373 0.0082 0.2450; 0.2233 0.0064 0.7582; 0.2701 0.2521 0.0099; 0.2655 0.2385 0.4992; 0.2336 0.5083 0.2552; 0.2344 0.5104 0.7431; 0.2661 0.7396 0.0009; 0.2585 0.7414 0.5042; 0.5135 0.0088 0.0008; 0.5141 0.0087 0.5014; 0.4920 0.2418 0.2526; 0.4800 0.2432 0.7479; 0.5181 0.5133 0.9974; 0.5152 0.5084 0.5009; 0.4848 0.7395 0.2539; 0.4829 0.7438 0.7487; 0.7351 0.0038 0.2461; 0.7333 0.0172 0.7492; 0.7607 0.2395 0.9893; 0.7691 0.2414 0.4927; 0.7379 0.5050 0.2477; 0.7365 0.5118 0.7489; 0.7666 0.7491 0.0024; 0.7672 0.7435 0.5006", "O": "0.1361 0.1316 0.1094; 0.1186 0.1449 0.3676; 0.1319 0.1441 0.6289; 0.0590 0.0973 0.8758; 0.0731 0.4018 0.1722; 0.1838 0.4080 0.4312; 0.0648 0.4159 0.6840; 0.1783 0.4021 0.9237; 0.1345 0.6420 0.1280; 0.1131 0.6437 0.3859; 0.1176 0.6455 0.8712; 0.0610 0.9112 0.1663; 0.1802 0.9082 0.4192; 0.0720 0.8986 0.6625; 0.1759 0.9123 0.9462; 0.3895 0.1087 0.1281; 0.3677 0.1034 0.3752; 0.3804 0.1025 0.6277; 0.3498 0.1140 0.8783; 0.3201 0.3406 0.1864; 0.4356 0.3374 0.4329; 0.3164 0.3403 0.6767; 0.4351 0.3431 0.9322; 0.3850 0.6052 0.1272; 0.3638 0.6059 0.3779; 0.3818 0.6079 0.6253; 0.3669 0.6058 0.8765; 0.3164 0.8381 0.1822; 0.4329 0.8370 0.4385; 0.3071 0.8371 0.6903; 0.4300 0.8432 0.9303; 0.6390 0.1403 0.1253; 0.6193 0.1412 0.3745; 0.6322 0.1502 0.6238; 0.6073 0.1445 0.8760; 0.5693 0.4091 0.1770; 0.6817 0.4066 0.4259; 0.5657 0.4135 0.6831; 0.6851 0.4143 0.9261; 0.6371 0.6441 0.1247; 0.6162 0.6413 0.3751; 0.6353 0.6446 0.6244; 0.6167 0.6519 0.8750; 0.5649 0.9075 0.1806; 0.6824 0.9094 0.4298; 0.5619 0.9143 0.6848; 0.6873 0.9183 0.9359; 0.9009 0.0899 0.0887; 0.8696 0.1021 0.3627; 0.8814 0.1026 0.6259; 0.8194 0.3314 0.1785; 0.9366 0.3339 0.4211; 0.8205 0.3521 0.6641; 0.9295 0.3404 0.9286; 0.8882 0.6031 0.1272; 0.8644 0.6049 0.3771; 0.8916 0.6161 0.6276; 0.8667 0.6156 0.8790; 0.8150 0.8329 0.1865; 0.9322 0.8432 0.4275; 0.8139 0.8434 0.6849; 0.9392 0.8667 0.9391"}}, "run_times": ["one phase's search with PET-MAD, and its r²SCAN+rVV10 relaxations in our DFT code, 5 runs (96 atoms): 187 to 324 s each on 4 vCPUs (AMD EPYC).", "one phase's search with PET-MAD, and its r²SCAN+rVV10 relaxations in our DFT code, 5 runs (96 atoms): 170 to 353 s each on 8 vCPUs (AMD EPYC).", "r²SCAN+rVV10 single points in our DFT code with a vacancy on each distinct site, and relaxations with steps from PET-MAD, 8 runs (94 to 95 atoms): 1,213 to 2,304 s each on 8 vCPUs (AMD EPYC, Intel Xeon).", "tighter r²SCAN+rVV10 relaxations of the phases in our DFT code, 4 runs (94 atoms): 67 to 321 s each on 8 vCPUs (AMD EPYC, Intel Xeon).", "r²SCAN+rVV10 single points in our DFT code, with a search for lower electronic states and Bader charges (94 atoms): 1,856 s on 16 vCPUs (AMD EPYC).", "the phases, bands and saddle relaxed again in r²SCAN, in our DFT code, with steps from PET-MAD (94 atoms): 4,517 s on 8 vCPUs (AMD EPYC).", "tighter r²SCAN relaxations of the phases in our DFT code (94 atoms): 327 s on 8 vCPUs (Intel Xeon).", "r²SCAN single points in our DFT code, with a search for lower electronic states (94 atoms): 293 s on 16 vCPUs (Intel Xeon).", "the phases, bands and saddle relaxed again in PBEsol, in our DFT code, with steps from PET-MAD (94 atoms): 2,823 s on 8 vCPUs (AMD EPYC).", "tighter PBEsol relaxations of the phases in our DFT code (94 atoms): 270 s on 8 vCPUs (AMD EPYC).", "PBEsol single points in our DFT code, with a search for lower electronic states (94 atoms): 106 s on 16 vCPUs (AMD EPYC).", "the phases, bands and saddle relaxed again in LDA, in our DFT code, with steps from PET-MAD (94 atoms): 2,549 s on 8 vCPUs (AMD EPYC).", "tighter LDA relaxations of the phases in our DFT code (94 atoms): 171 s on 8 vCPUs (AMD EPYC).", "LDA single points in our DFT code, with a search for lower electronic states (94 atoms): 49 s on 16 vCPUs (AMD EPYC).", "HSE06 single points in our DFT code, with a search for lower electronic states (94 atoms): 179 s on one H200.", "HSE06 single points in our DFT code, with a search for lower electronic states (94 atoms): 33 s on one H100."]}